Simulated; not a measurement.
{"formula": "Ba6Rh2PBr3", "space_group": "C2/m", "property": "electric field gradients and quadrupole couplings", "method": {"name": "r²SCAN+rVV10", "program": "dft", "known_error": "In our tests on 74 crystals, 83 quadrupole couplings of various elements lay typically 10% from the measured ones, and within 25% four times in five, though small ones can be far off."}, "notes": ["The gradients are for atoms at rest. Vzz is the tensor's principal value of largest size. A coupling is the size of eQVzz/h, for the isotope's tabulated quadrupole moment Q (Stone, IAEA, INDC(NDS)-0833, 2021). A site's number counts its element's sites in the structure's order.", "The remaining notes are on the crystal's structure and ground state.", "In our tests on compounds of Rh, Ir, Pd, Pt or Au with oxygen or a halogen, the gap in r²SCAN+rVV10 was typically 30 to 50% narrower than HSE06's, which may itself be too wide."], "values": {"sites": {"Ba1": {"Vzz_1e21_V_per_m2": -6.28, "asymmetry": 0.11, "isotope": "137Ba", "quadrupole_coupling_size_MHz": 35.8, "highest_NQR_line_MHz": 17.9}, "Ba2": {"Vzz_1e21_V_per_m2": -6.3, "asymmetry": 0.13, "isotope": "137Ba", "quadrupole_coupling_size_MHz": 36.0, "highest_NQR_line_MHz": 18.0}, "Rh": {"Vzz_1e21_V_per_m2": -0.48, "asymmetry": 0.01}, "P": {"Vzz_1e21_V_per_m2": 1.84, "asymmetry": 0.01}, "Br1": {"Vzz_1e21_V_per_m2": 0.85, "asymmetry": 0.47, "Vzz_axis": "along b", "isotope": "79Br", "quadrupole_coupling_size_MHz": 6.33, "highest_NQR_line_MHz": 3.28}, "Br2": {"Vzz_1e21_V_per_m2": 0.48, "asymmetry": 0.05, "Vzz_axis": "along a", "isotope": "79Br", "quadrupole_coupling_size_MHz": 3.58, "highest_NQR_line_MHz": 1.79}}}, "structure": {"cell": {"a": 7.876, "b": 13.642, "c": 8.264, "beta": 108.54}, "sites": [["Ba", "4i", 0.2705, 0, 0.7909], ["Ba", "8j", 0.2398, 0.1701, 0.2092], ["Rh", "4g", 0, 0.3331, 0], ["P", "2a", 0, 0, 0], ["Br", "2d", 0, 0.5, 0.5], ["Br", "4h", 0, 0.1651, 0.5]], "relaxed_in": "r²SCAN+rVV10", "starting_structure": "a calculated one from the Alexandria database"}, "ground_state": {"method": "r²SCAN+rVV10", "program": "dft", "energy_above_hull_meV_per_atom": 0, "magnetic_order": "none"}, "notes_on_the_results": {"notes": ["By Löwdin's projections, Br1's p orbital along the axis of Vzz holds 1.81 electrons, and the two across it 1.80 each on average; Br2's p orbital along the axis of Vzz holds 1.81 electrons, and the two across it 1.80 each on average. These counts move charge from anions to cations, so they compare only between sites with like neighbours, and to about 0.03 electron. In our tests an imbalance of under 0.2 electron followed the gradient poorly."]}, "run_times": {"this_property": ["r²SCAN+rVV10 single point with electric field gradients (12 atoms, 100 k-points): 25 s on 16 vCPUs (Intel Xeon).", "r²SCAN+rVV10 single point (12 atoms, 100 k-points): 25 s on 16 vCPUs (Intel Xeon).", "Together these used 13 vCPU-minutes."]}}